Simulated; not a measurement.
{"formula": "LiTl", "space_group": "Pm-3m", "property": "optical response and colour of a metal", "method": {"name": "r²SCAN", "program": "dft", "known_error": "In our tests on 21 metals, its reflectance near 633 nm missed the measured one by 4 percentage points in the median, but by 19 to 28 in copper, TiN and AuAl₂, and in an earlier test by 38 in VN."}, "notes": ["The spectrum is that of independent particles, without local fields or spin–orbit coupling. The free electrons' damping isn't calculated, but taken as 0.1 eV. The transitions between bands are smeared by 0.1 eV, and their lifetimes, which would smooth peaks and dips, are left out.", "A reflectance is a flat surface's at normal incidence, and the colour is that of its mirror reflection in daylight. They and ε are means over polarisations. The film is free-standing and has that mean ε, and the sunlight is AM1.5G. The sphere is far smaller than the wavelength, and a value for a range is a mean over photon energy.", "The lowest plasmon is taken as the first energy at which ε₁ rises through zero with an ε₂ under 2, or under 5 if that zero is sharp. The strongest peak of energy loss can lie far higher. Over 8 eV ε₁ often grazes zero, so the plasmon can be many eV wide, and another zero could have counted. Its energy hasn't been tested against measurement."], "values": {"unscreened_plasma_energy_of_free_electrons_eV": 8.92, "lowest_plasmon_eV": 10.34, "interband_onset_eV": null, "reflectance_percent": {"450 nm": 93, "550 nm": 94, "633 nm": 94, "650 nm": 94}, "permittivity_at_633_nm": {"ε1": -25, "ε2": 4.3}, "interband_ε2": {"0.5 eV": 32, "0.75 eV": 46, "1 eV": 46, "1.25 eV": 16, "1.5 eV": 7.9, "2 eV": 3.0, "3 eV": 0.79, "5 eV": 4.6}, "plasmonic_quality_−ε1/ε2_at_633_nm": 6.0, "colour_CIELAB": {"L*": 97, "a*": 0, "b*": 1, "C*": 1}, "sunlight_absorbed_by_an_opaque_piece_percent": 8, "daylight_through_a_10_nm_film_percent": 37, "absorption_of_a_small_sphere_in_water_um2_per_um3": {"400 to 700 nm": 6.9, "700 to 1350 nm": 0.75}, "mean_interband_ε2_from_800_to_2500_nm": 32}, "structure": {"cell": {"a": 3.446}, "sites": [["Li", "1a", 0, 0, 0], ["Tl", "1b", 0.5, 0.5, 0.5]], "relaxed_in": "r²SCAN", "starting_structure": "a measured one from the Crystallography Open Database"}, "ground_state": {"method": "r²SCAN", "program": "dft", "energy_above_hull_meV_per_atom": 0, "magnetic_order": "none"}, "notes_on_the_results": {"notes": ["With the transitions between bands, the lowest plasmon lies at 10.34 eV, where the mean ε₁ rises through zero and ε₂, with the free electrons' part, is 0.45.", "Up to 8 eV, the mean ε₂ of the transitions between bands has local peaks of 63 at 0.9 eV, 3.4 at 3.4 eV and 4.7 at 5.1 eV. It is already over 1 at 0.3 eV, the lowest energy that is looked at, so no onset is given. But it falls under 1 higher up. Counting only energies below 5 eV, it stays there longest from 2.80 eV, and that stretch ends at 3.16 eV. A clear window, in which it stays under 1 just above the plasmon, is looked for only where the plasmon lies under 5 eV.", "Between 0.5 and 5 eV, a small sphere of it in water absorbs with its most prominent peak at 3.77 eV, where its cross-section for each volume is 218 μm² per μm³ and ε is −3.6 + 1.9i. The sphere's plasmon needs ε₁ near −3.5 and a small ε₂."]}, "run_times": {"this_property": ["r²SCAN single point with independent-particle optics (2 atoms, 1,458 k-points, 13 empty bands): 10 s on 4 vCPUs (AMD EPYC)."]}}